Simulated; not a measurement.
{"formula": "ZrCrNi4", "space_group": "F-43m", "property": "relaxed structure and formation energy", "method": {"name": "r²SCAN", "program": "dft", "known_error": "On magnetic metals in our tests, it missed measured formation enthalpies by 0.08 eV per atom and volumes by 2% on average. Its competing phases and elements may have used any of our builds. Put on one zero, their energies agreed within 0.13 meV per atom in nine of ten, but about one magnetic run in fifty ended in another state."}, "notes": ["A learned potential took the relaxation's first steps, and DFT finished it. No distortion of lower symmetry was looked for, except any that an order of spins or orbitals brings, so the crystal may be unstable against one.", "The hull is built from a list of measured and predicted phases of these elements, in the same method. Most of those were relaxed by a learned potential and then loosely by DFT, which in a few left the potential's cell as it was.", "In our tests the cohesive energies of 22 transition metals missed by 0.4 eV per atom on average, and a compound carries its elements' errors in proportion.", "The states at the Fermi level are averaged over about 0.1 eV.", "Our list of phases has no other structure of this formula, so none was compared.", "r²SCAN puts the magnetic metals Cr, Fe and Co too low in energy beside many of their compounds, so one that has been made can seem unstable, most of all where that element is among its competing phases. In our tests, the formation energies of CoSb, Co₂P, Zr₂Co, HfCo₂, FeGe, FeSi and Cr₃Si lay about 0.1 to 0.2 eV per atom above measured ones, but those of Pt's alloys with Cr or Fe (CrPt₃, FePt, FePt₃ and Fe₃Pt) lay about as far below.", "r²SCAN can give a metal moments that are too large, or that the real one lacks, and can choose the wrong order."], "values": {"formation_energy_eV_per_atom": -0.289, "energy_above_hull_meV_per_atom": 13, "cohesive_energy_eV_per_atom": 4.92, "band_gap_eV": 0.0, "states_at_fermi_level_per_eV_per_atom": 0.67, "unenhanced_sommerfeld_coefficient_mJ_per_K2_per_mol_of_atoms": 1.58, "density_g_per_cm3": 8.15, "volume_Å3_per_atom": 12.84, "magnetic_order": "antiferromagnetic", "kind_of_order_is_decided_in_this_method": true, "net_moment_μB_per_formula_unit": 0.0, "dimensions_of_bonding": 3, "is_polar": false, "nearest_neighbours_Å": {"Ni–Ni": 2.37, "Cr–Ni": 2.8, "Zr–Ni": 2.8}, "neighbours": {"Zr": "12 Ni at 2.80 Å and 4 Cr at 2.92 Å", "Cr": "12 Ni at 2.80 Å and 4 Zr at 2.92 Å", "Ni": "6 Ni (3 at 2.37 and 3 at 2.41 Å), 3 Cr at 2.80 Å and 3 Zr at 2.80 Å [icosahedron]"}, "lowest_mixture_of_other_formulas": [{"formula": "Zr2Ni7", "space_group": "C2/m", "share_of_atoms": 0.5, "formation_energy_eV_per_atom": -0.402, "structure_is_from": "the Materials Project"}, {"formula": "ZrNi5", "space_group": "F-43m", "share_of_atoms": 0.333, "formation_energy_eV_per_atom": -0.302, "structure_is_from": "the Materials Project"}, {"formula": "Cr", "share_of_atoms": 0.167}], "energy_above_that_mixture_meV_per_atom": 13}, "structure": {"cell": {"a": 6.755}, "sites": [["Zr", "4a", 0, 0, 0], ["Cr", "4c", 0.25, 0.25, 0.25], ["Ni", "16e", 0.6241, 0.6241, 0.6241]], "relaxed_in": "r²SCAN", "before_relaxation": {"source": "a calculated one from the Alexandria database", "space_group": "F-43m", "cell": {"a": 6.808}, "sites": [["Zr", "4a", 0, 0, 0], ["Cr", "4c", 0.25, 0.25, 0.25], ["Ni", "16e", 0.6242, 0.6242, 0.6242]]}}, "notes_on_the_results": {"notes": ["The formation energy is relative to ω-Zr (lower in r²SCAN than its usual form), antiferromagnetic bcc Cr and ferromagnetic fcc Ni."]}, "run_times": {"relaxation_and_ground_state": ["The learned potential PET-OMat, first guess at the structure, which DFT may not use (6 atoms): 7 s on 4 vCPUs (AMD EPYC).", "r²SCAN single point, 7 runs (spin-polarised): from 7 s (6 atoms, 5×5×5 k-mesh) to 36 s (12 atoms, 216 k-points, light settings) on 4 vCPUs (Intel Xeon), summing to 1.8 min.", "r²SCAN single point, 5 runs (spin-polarised): from 25 s (24 atoms, 128 k-points, light settings) to 71 s (24 atoms, 288 k-points) on 16 vCPUs (Intel Xeon), summing to 3.9 min.", "r²SCAN relaxation (6 atoms, 8×8×8 k-mesh, spin-polarised, 5 steps): 30 s on 4 vCPUs (Intel Xeon).", "r²SCAN relaxation (24 atoms, 128 k-points, spin-polarised, 5 steps): 69 s on 16 vCPUs (Intel Xeon).", "r²SCAN single point with band energies (24 atoms, 288 k-points, bands at 102 k-points, spin-polarised): 59 s on 16 vCPUs (AMD EPYC).", "Together these used 1.8 vCPU-hours."]}}